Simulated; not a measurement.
{"formula": "La2GeP", "space_group": "Cmcm", "property": "Bader charges", "method": {"name": "r²SCAN+rVV10, with Bader's analysis of the density", "program": "our DFT code", "known_error": "In our tests on over 100 crystals, our DFT code's and VASP's mean charges of an element differed by 0.01 e in the median, and by about 0.3 e at most, in perchlorates, where our DFT code's match a calculation with all the electrons."}, "notes": ["Sites are numbered by element in the order of the structure's list, and are given only where an element's atoms differ by 0.05 e or more.", "A Bader charge is not an oxidation state: in a salt it's usually smaller, and in an alloy it also counts how the atoms share the space.", "Our own script averages the atoms' charges, and gives any maximum of the density on a bond between two like atoms of a non-metal or metalloid to those atoms.", "Electrons between the atoms, as in an electride, count as an atom's unless the density has a maximum there."], "values": {"mean_charges_e": {"La": 1.5, "Ge": -1.19, "P": -1.82}, "charges_of_unlike_sites_e": {"La1": 1.39, "La2": 1.61}, "mean_basin_volumes_Å3": {"La": 24.0, "Ge": 28.9, "P": 32.9}}, "structure": {"cell": {"a": 4.422, "b": 23.893, "c": 4.16}, "sites": [["La", "4c", 0, 0.0676, 0.25], ["La", "4c", 0, 0.311, 0.25], ["Ge", "4c", 0, 0.4638, 0.25], ["P", "4c", 0, 0.188, 0.25]], "relaxed_in": "r²SCAN+rVV10", "starting_structure": "a calculated one from the Alexandria database"}, "ground_state": {"method": "r²SCAN+rVV10", "program": "our DFT code", "energy_above_hull_meV_per_atom": 6, "magnetic_order": "none"}, "run_times": {"this_property": ["Our DFT code, r²SCAN+rVV10 single point with Bader charges (8 atoms, 480 k-points): 18 s on 16 vCPUs (AMD EPYC)."]}}